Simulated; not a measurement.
{"formula": "Sr5Ta4O15", "space_group": "P-3c1", "property": "orbital make-up of the electronic states", "method": {"name": "r²SCAN, with Löwdin's projections of the states", "program": "our DFT code", "known_error": "In our tests on 61 crystals, our DFT code and VASP agreed within 0.05 eV on a centre and 1 point on a share nine times in ten, but another choice of orbitals often changes a share by 10 to 60% of itself, and typically moves a centre by 0.1 eV, or by 0.3 for an early metal's d and 0.7 for a metal's p."}, "notes": ["Our DFT code projects the states on free atoms' orbitals, made orthogonal by Löwdin's method, and our own script averages over energy, so counts and shares are approximate.", "A shell's centre is the mean energy of the middle 80% of its filled states, over all its element's atoms, and its marks are the means around their 10% and 90% points. Its count includes its share of the bonds, so a formally empty shell has one too.", "What a shell has below the lowest energy that is counted, as in the 2s bands of N, O and F, is left out, so its count can be short.", "Energies are from the valence-band top, and states are counted down to −12 eV. A shell may have gaps between its marks, so its centre is a mean and needn't be a level. Weight in a distant band can pull a mark far out, and the centre too.", "The shares of the highest filled and the lowest empty state are means over any states that are degenerate with them. Those within 0.3 eV can differ, since a flatter band nearby can outweigh that state.", "The rest of the states lies in shells that aren't named, such as most elements' outer s, or in no orbital, as between the atoms. Most metals' empty p shells aren't projected on, so their neighbours' counts and shares take in part of that weight.", "The empty d shell of Sr is projected on for the shares, and not for the counts.", "The d shell of Sr is wide enough to take in part of the neighbours' states, so its weight in the filled states can be too high.", "These states are calculated without spin–orbit coupling, which would split Ta 5d.", "The remaining notes are on the crystal's structure and ground state.", "In a wide-gap oxide of Ti, V, Nb, Ta, Mo or W, the gap in r²SCAN is typically 0 to 15% below the measured edge of absorption, by our tests."], "caution": "The crystal's structure or ground state is in some doubt; see the notes after the results.", "structure": {"cell": {"a": 5.661, "c": 23.057}, "sites": [["Sr", "2a", 0, 0, 0.25], ["Sr", "4d", "1/3", "2/3", 0.0281], ["Sr", "4d", "1/3", "2/3", 0.3601], ["Ta", "4c", 0, 0, 0.0921], ["Ta", "4d", "1/3", "2/3", 0.1978], ["O", "6f", 0.4594, 0, 0.25], ["O", "12g", 0.1012, 0.3317, 0.4439], ["O", "12g", 0.1209, 0.3304, 0.6546]], "relaxed_in": "r²SCAN", "starting_structure": "a calculated one from the Materials Project"}, "values": {"filled_shells": {"Ta 5d": {"electrons_per_atom": 2.4, "centre_eV": -3.24, "lower_mark_eV": -4.7, "upper_mark_eV": -1.6}, "O 2p": {"electrons_per_atom": 5.0, "centre_eV": -1.84, "lower_mark_eV": -4.1, "upper_mark_eV": -0.3}}, "shares_within_0.3_eV_of_the_valence_band_top_percent": {"O 2p": 95, "Sr 4d": 2, "Ta 5d": 1, "the rest": 2}, "shares_within_0.3_eV_of_the_conduction_band_bottom_percent": {"Ta 5d": 77, "O 2p": 16, "Sr 4d": 3, "the rest": 4}, "shares_of_the_highest_filled_state_percent": {"O 2p": 96, "Sr 4d": 2, "Ta 5d": 1, "the rest": 1}, "shares_of_the_lowest_empty_state_percent": {"Ta 5d": 77, "O 2p": 12, "Sr 4d": 3, "the rest": 8}}, "ground_state": {"method": "r²SCAN", "program": "our DFT code", "energy_above_hull_meV_per_atom": 0, "magnetic_order": "none"}, "notes_on_the_results": {"notes": ["The remaining notes are on the crystal's structure and ground state.", "Learned potentials relaxed some other structures of this formula and put them higher, and DFT didn't calculate them, so one may still be lower."]}, "run_times": {"this_property": ["Our DFT code, r²SCAN single point with density of states, 2 runs (48 atoms, 75 k-points, 432-point k-mesh for the density of states): 73 to 84 s each on 16 vCPUs (AMD EPYC).", "Of these, the runs added for the analysis of the shells (methods run: r²SCAN) used 22 vCPU-minutes.", "Of these, the runs added for the analysis of the band edges (methods run: r²SCAN) used 19 vCPU-minutes.", "A calculation may also rest on runs that weren't added for it."]}}